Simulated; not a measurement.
{"formula": "Fr2VSe2S", "space_group": "C2/m", "property": "refractive index and optical absorption", "method": {"name": "r²SCAN+rVV10 by independent particles, moved to HSE06's gap, without excitons, local fields, phonons or spin–orbit coupling", "program": "dft", "known_error": "In our tests on 54 crystals with direct gaps over 1.2 eV, it missed the refractive index measured below the gap by 3% on average, while Abbe numbers were about a quarter too high, and absorption near the edge was often only half the measured."}, "notes": ["The onsets share the error of HSE06's gap. We have no test on such crystals, and in our tests on other compounds of early transition metals HSE06 was usually wider than the measured gap, mostly an edge of absorption, by 0.4 to 1.0 eV.", "Coordinates of k are in the reciprocal axes of the conventional cell.", "The remaining notes are on the crystal's structure and ground state.", "Nearly all the compounds of Fr from which the hull is built are copies of like elements' compounds, so a missing competing phase is likelier than usual."], "caution": "Some of these results are doubtful; see the notes after them.", "values": {"refractive_index_at_long_wavelengths": 2.13, "electronic_permittivity": 4.55, "refractive_index_at_589_nm": 2.31, "refractive_index_at_589_nm_by_polarisation": {"along b": 2.05, "at 11° from a": 2.36, "at 48° from c": 2.5}, "birefringence_at_long_wavelengths": 0.291, "birefringence_at_589_nm": 0.456, "abbe_number": null, "onset_of_direct_absorption_at_1_per_μm_eV": 2.2, "onset_above_band_gap_eV": 0.11, "onset_of_direct_absorption_at_10_per_μm_eV": 3.22, "direct_absorption_at_589_nm_per_μm": 0, "efficiency_of_an_ideal_solar_cell_0.5_μm_thick_by_direct_absorption_percent": 11.4}, "structure": {"cell": {"a": 14.323, "b": 7.454, "c": 10.356, "beta": 126.57}, "sites": [["Fr", "4i", 0.0781, 0, 0.3466], ["Fr", "4i", 0.2837, 0, 0.1793], ["V", "4i", 0.4018, 0, 0.8448], ["Se", "4i", 0.2181, 0, 0.7764], ["Se", "4i", 0.3998, 0, 0.6233], ["S", "4g", 0, 0.2636, 0]], "relaxed_in": "r²SCAN+rVV10", "starting_structure": "a guess, made by putting other elements into another crystal's structure, with its cell estimated from like compounds, by learned potentials and a fit to DFT's volumes"}, "ground_state": {"method": "r²SCAN+rVV10", "program": "dft", "energy_above_hull_meV_per_atom": 8, "magnetic_order": "none"}, "notes_on_the_results": {"notes": ["Every transition is moved up by 1.16 eV, which makes the least direct gap 2.17 eV, as in HSE06. The band gap in HSE06 is 2.09 eV, and without phonons nothing is absorbed between the two.", "The transition across r²SCAN+rVV10's least direct gap, at a point near k = (0, 0.44, 0), is forbidden or nearly so: its Kane energy 2|p|²/m is under 0.01 eV. The first transition at that point whose mean Kane energy is 1 eV or more lies 2.61 eV higher.", "Some polarisation reaches 1 per μm at 2.17 eV, but from 2.29 to 2.54 eV none does, and only at 2.71 eV do they all. The first polarisation lies nearly perpendicular to the ab plane and the last along b, 90° apart. In between, the strongest absorption falls back to 0.04 per μm, at 2.50 eV.", "Up to 9 eV, the mean ε₂, smoothed by 0.1 eV, has 5 peaks, of which the lowest in energy and the most prominent are 3.2 at 3.4 eV, 8.6 at 4.0 eV, 4.3 at 6.0 eV and 4.2 at 6.7 eV.", "The mean index rises by 0.2122 from 656 to 486 nm, for an Abbe number of 6.2, which doesn't count, since the crystal absorbs at or near those wavelengths.", "Sunlight (AM1.5G) offers 12.7 mA/cm² above the band gap of 2.09 eV, of which a film 500 nm thick on a mirror, with no reflection at its front, absorbs 7.0 by direct transitions. With only the radiative loss of a perfect absorber with that gap, a film's efficiency would be 11.4%. That is as uncertain as the absorption near the edge.", "The shift exceeds the gap that it corrects, so the strength of the absorption near the edge is uncertain.", "A weaker band lies below the main absorption, and the onset at 1 per μm may be either's.", "The remaining notes are on the crystal's structure and ground state.", "At its size, the gap in r²SCAN+rVV10 is typically 20 to 40% too narrow, by our tests, and can be under half the real one."]}, "run_times": {"this_property": ["HSE06 single point with band energies (12 atoms, 30 k-points, bands at 6 k-points): 58 s on 32 vCPUs (Intel Xeon).", "r²SCAN+rVV10 single point with independent-particle optics, 2 runs (12 atoms, 75 k-points): 39 s (1 k-point for the optics, 31 empty bands) and 2.3 min (85 empty bands, k·p interpolation between the k-points) on 16 vCPUs.", "Together these used 78 vCPU-minutes."]}}